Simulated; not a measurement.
{"formula": "Ga3O3(AsO4)", "space_group": "R3m", "property": "band gap", "method": {"name": "HSE06, without phonons or spin–orbit coupling, but for the values that name the coupling", "program": "dft"}, "notes": ["Coordinates of k are in the reciprocal axes of the conventional cell."], "values": {"band_gap_eV": 4.64, "gap_type": "indirect", "valence_top_at": "zone-boundary point k = (0.5, 0, 0.5)", "conduction_bottom_at": "Γ", "least_direct_gap_eV": 4.73, "least_direct_gap_at": "Γ", "band_gap_with_spin_orbit_eV": 4.64}, "structure": {"cell": {"a": 8.02, "c": 6.842}, "sites": [["Ga", "9b", 0.1281, 0.8719, 0], ["As", "3a", 0, 0, 0.5887], ["O", "3a", 0, 0, 0.8407], ["O", "9b", 0.2064, 0.7936, 0.7751], ["O", "9b", 0.2168, 0.7832, 0.2048]], "relaxed_in": "r²SCAN", "starting_structure": "a calculated one, made by putting other elements into a structure from the Materials Project or the Crystallography Open Database and relaxing it with the learned potential PET-OMat"}, "ground_state": {"method": "r²SCAN", "program": "dft", "energy_above_hull_meV_per_atom": 16, "band_gap_eV": 3.42, "magnetic_order": "none"}, "notes_on_the_results": {"notes": ["Spin–orbit coupling doesn't change the gap in r²SCAN on this structure, and so is taken not to change HSE06's."], "on_the_method": {"known_error": "In our tests on crystals other than halides to which it gave 4 to 6 eV, HSE06 missed 14 measured band gaps by 0.4 eV on average, nearly always too narrow, and 28 edges of absorption by as much, either way."}}, "run_times": {"this_property": ["HSE06 single point with band energies (11 atoms, 54 k-points, bands at 2 k-points): 16 s on 16 vCPUs (AMD EPYC).", "r²SCAN+SOC single point with band energies (11 atoms, 100 k-points, with a search for the band edges over many further k-points): 20 s on 16 vCPUs (AMD EPYC).", "Together these used 9.6 vCPU-minutes.", "Of these, the runs added for a study of the band edges with spin–orbit coupling (methods run: r²SCAN+SOC) used 5.3 vCPU-minutes.", "A calculation may also rest on runs that weren't added for it."]}}